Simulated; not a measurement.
{"formula": "Hf2N2S", "space_group": "Immm", "property": "self-trapping of a carrier as a small polaron", "of": {"carrier": "hole"}, "method": {"name": "r²SCAN supercell at one k-point, searched from several distortions in PBEsol, with the carrier's self-interaction avoided by taking its energy from an orbital of the distorted, neutral cell and its forces from a run with a twentieth of it", "program": "VASP 6.6.1, with our DFT code for the permittivities", "known_error": "In 34 cases in oxides and halides, of which only three were free holes, it agreed with measurement on whether a carrier traps itself."}, "notes": ["The supercell has 60 atoms, and its images lie 10.7 Å apart. In that cell, at one mean-value k-point, away from Γ, VASP relaxed three starting distortions with PBEsol, in which none bound the hole, and then the likeliest of them with r²SCAN. In r²SCAN, at that k-point, the undistorted cell's highest filled orbital is 77% on N and 22% on Hf, counting only what lies within spheres about the atoms.", "A starting distortion around a single atom was calculated for N and S, and for no other element.", "The values leave out spin–orbit coupling.", "The remaining notes are on the crystal's structure and ground state.", "A real form can lie above another if it is made at high pressure or temperature. DFT can also misrank two forms, as r²SCAN puts rutile above anatase, and hcp Co above bcc.", "The gap in r²SCAN is typically 20 to 30% too narrow, by our tests."], "caution": "The crystal's structure or ground state is in some doubt; see the notes after the results.", "structure": {"cell": {"a": 3.504, "b": 4.13, "c": 11.454}, "sites": [["Hf", "4i", 0, 0, 0.174], ["N", "4j", 0.5, 0, 0.2786], ["S", "2b", 0, 0.5, 0.5]], "relaxed_in": "r²SCAN", "starting_structure": "a calculated one from the Materials Project"}, "values": {"trapping_energy_eV": 0.0}, "ground_state": {"method": "r²SCAN", "program": "our DFT code", "energy_above_hull_meV_per_atom": 44, "magnetic_order": "none"}, "notes_on_the_results": {"notes": ["No self-trapped hole was found. From the likeliest starting structure it spread too far to count as localised in both functionals, even when the forces that it exerts on the atoms were artificially increased. So the trapping energy is given as 0. A large polaron, wider than the cell, isn't ruled out.", "The remaining notes are on the crystal's structure and ground state.", "The crystal lies 44 meV per atom above another structure of this formula, one built by analogy with a form of Zr₂N₂S, in space group P6_3/mmc."]}, "run_times": {"this_property": ["Our DFT code, r²SCAN single point (5 atoms, 144 k-points): 6 s on 4 vCPUs (AMD EPYC).", "Our DFT code, r²SCAN DFPT Γ-point phonons, permittivity and Born charges with their ground state (5 atoms, 200 k-points, further k-points of its own for the field's response): 25 s on 16 vCPUs (AMD EPYC).", "pydefect, finite-size charge corrections, 3 runs: 3 s each on 4 vCPUs (AMD EPYC), summing to 9 s."]}}